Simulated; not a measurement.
{"formula": "ZrTi2Ga4", "space_group": "I4/mmm", "property": "Raman spectrum", "method": {"name": "harmonic modes at Γ, from force constants by perturbation theory in r²SCAN", "program": "The DFT code, with our own scripts for the modes and their symmetries", "known_error": "In our tests on 8 metals, half of 23 measured Raman lines were met within 2.1%, but three were 13 to 15% off."}, "notes": ["The lines' areas aren't calculated.", "The k-points can move a metal's low modes far: in our tests a denser mesh raised one by half in one metal, and made a large imaginary one real in another."], "caution": "Some of these results are doubtful; see the notes after them.", "structure": {"cell": {"a": 6.524, "c": 5.438}, "sites": [["Zr", "2a", 0, 0, 0], ["Ti", "4d", 0, 0.5, 0.25], ["Ga", "8h", 0.3051, 0.3051, 0]], "relaxed_in": "r²SCAN", "starting_structure": "a calculated one from the Materials Project"}, "values": {"lines_allowed_by_symmetry": 6, "strongest_line_cm-1": null, "strongest_line_percent_of_area": null, "strongest_line_efficiency_1e-9_per_cm_per_sr": null, "total_efficiency_1e-9_per_cm_per_sr": null, "lines": [{"frequency_cm-1": 87, "symmetry": "Eg", "kinetic_energy_and_motion": "Ga 78%, Ti 22%"}, {"frequency_cm-1": 130, "symmetry": "B2g", "kinetic_energy_and_motion": "Ga 100%"}, {"frequency_cm-1": 214, "symmetry": "A1g", "kinetic_energy_and_motion": "Ga 100%"}, {"frequency_cm-1": 221, "symmetry": "B1g", "kinetic_energy_and_motion": "Ga 76%, Ti 24%"}, {"frequency_cm-1": 259, "symmetry": "Eg", "kinetic_energy_and_motion": "Ti 78%, Ga 22%"}, {"frequency_cm-1": 329, "symmetry": "B1g", "kinetic_energy_and_motion": "Ti 76%, Ga 24%"}], "optical_modes_by_where_symmetry_allows_them": {"Raman": "A1g + 2B1g + B2g + 2Eg", "infrared": "2A2u + 3Eu", "neither Raman nor infrared": "A2g + B1u"}}, "ground_state": {"method": "r²SCAN", "program": "dft", "energy_above_hull_meV_per_atom": 0, "magnetic_order": "none"}, "notes_on_the_results": {"notes": ["In r²SCAN the crystal has no gap, so any laser would be in resonance.", "A separate calculation of its harmonic spectrum, by frozen waves, found no imaginary mode at its own wavevectors."]}, "run_times": {"this_property": ["r²SCAN DFPT Γ-point phonons with their ground state (7 atoms, 9×9×9 k-mesh): 6.0 min on 16 vCPUs (AMD EPYC)."]}}